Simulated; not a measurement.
{"formula": "Y3FeZn", "space_group": "C2/m", "property": "magnetic ground state among collinear orders", "method": {"name": "r²SCAN", "program": "dft", "known_error": "On metals of V to Ni other than oxides and halides in our tests, it told rightly whether a magnet has a net moment or is an antiferromagnet in 82 of 96, made strong magnets' net moments 14% too large on average, and gave moments to 13 of 22 that have no magnetic order. Its competing phases and elements may have used any of our builds. Put on one zero, their energies agreed within 0.13 meV per atom in nine of ten, but about one magnetic run in fifty ended in another state."}, "notes": ["The moments are spins alone, and a site's is that within a sphere whose radius is about 0.4 of its atom's shortest bond.", "A label such as Y1 counts that element's sites, in the structure's order.", "Moments that are too large can reverse the polarisation's sign, as they do in iron.", "r²SCAN puts the magnetic metals Cr, Fe and Co too low in energy beside many of their compounds, so one that has been made can seem unstable, most of all where that element is among its competing phases.", "In our tests r²SCAN made most magnetic metals' net moments too large, a few by over half. A weak moment can be several times too large, and even a large one may not be real."], "caution": "Some of these results are doubtful; see the notes after them.", "values": {"magnetic_order": "ferromagnetic", "kind_of_order_is_decided_in_this_method": true, "net_moment_μB_per_formula_unit": 0.65, "magnetisation_T": 0.061, "site_moments_μB": {"Y1": -0.2, "Y2": -0.23, "Y3": -0.22, "Fe": 2.5}, "spin_polarisation_at_fermi_level_percent": -11, "list_of_orders": [{"order": "parallel spins", "energy_meV_per_magnetic_atom": 0}, {"order": "spins opposed in none of the Fe–Fe pairs at 2.38 Å, none at 7.07 Å and all at 7.61 Å", "energy_meV_per_magnetic_atom": 9.7}, {"order": "spins opposed in none of the Fe–Fe pairs at 2.38 Å, half at 7.07 Å and half at 7.61 Å", "energy_meV_per_magnetic_atom": 10.6}, {"order": "spins opposed in none of the Fe–Fe pairs at 2.38 Å, all at 7.07 Å and all at 7.61 Å", "energy_meV_per_magnetic_atom": 14.0}, {"order": "spins opposed in all of the Fe–Fe pairs at 2.38 Å, none at 7.07 Å and none at 7.61 Å", "energy_meV_per_magnetic_atom": 313}]}, "structure": {"cell": {"a": 15.94, "b": 3.71, "c": 8.476, "beta": 87.76}, "sites": [["Y", "4i", 0.0667, 0, 0.194], ["Y", "4i", 0.2264, 0, 0.8164], ["Y", "4i", 0.4015, 0, 0.4421], ["Fe", "4i", 0.2204, 0, 0.4337], ["Zn", "4i", 0.4219, 0, 0.084]], "relaxed_in": "r²SCAN", "starting_structure": "a calculated one from the Alexandria database"}, "ground_state": {"method": "r²SCAN", "program": "dft", "energy_above_hull_meV_per_atom": 92}, "notes_on_the_results": {"notes": ["By their coarse meshes of k-points, the list's energies can be several meV off.", "The polarisation is averaged over about 0.1 eV, and is negative since it favours the minority spin.", "This is the lowest state found from 12 collinear starts. The list's distances and energies, per Fe, are from rougher runs with fewer k-points, on the structure relaxed from parallel spins. With the two compared states relaxed and with the full k-points, the best other state (spins opposed in none of the pairs at 2.38 Å, all at 7.07 Å and all at 7.61 Å) lies 4.5 meV per Fe higher. The list leaves out further states, from +15.5 up."]}}